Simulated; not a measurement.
{"formula": "Sc4Co2Sn5", "space_group": "P2/m", "property": "magnetic ground state among collinear orders", "method": {"name": "r²SCAN", "program": "dft", "known_error": "On metals of V to Ni other than oxides and halides in our tests, it told rightly whether a magnet has a net moment or is an antiferromagnet in 82 of 96, made strong magnets' net moments 14% too large on average, and gave moments to 13 of 22 that have no magnetic order. Its competing phases and elements may have used any of our builds. Put on one zero, their energies agreed within 0.13 meV per atom in nine of ten, but about one magnetic run in fifty ended in another state."}, "notes": ["The moments are spins alone, and a site's is that within a sphere whose radius is about 0.4 of its atom's shortest bond.", "A label such as Sc1 counts that element's sites, in the structure's order.", "The values with spin–orbit coupling rest on a further run, with no atom moved and the spins started along c. All the others leave it out.", "r²SCAN puts the magnetic metals Cr, Fe and Co too low in energy beside many of their compounds, so one that has been made can seem unstable, most of all where that element is among its competing phases.", "Plain r²SCAN's moments in the antiferromagnetic metals that we tested were about right where the measured ones are large, but 1 to 2 μB too high where those are about 2 μB or less. Plain r²SCAN also gives moments, small or large, to many metals that have no magnetic order."], "caution": "Some of these results are doubtful; see the notes after them.", "structure": {"cell": {"a": 7.454, "b": 3.318, "c": 9.149, "beta": 92.94}, "sites": [["Sc", "2m", 0.2993, 0, 0.1522], ["Sc", "2m", 0.3003, 0, 0.5669], ["Co", "2n", 0.4194, 0.5, 0.3632], ["Sn", "1b", 0, 0.5, 0], ["Sn", "2n", 0.0498, 0.5, 0.339], ["Sn", "2n", 0.364, 0.5, 0.8581]], "relaxed_in": "r²SCAN", "starting_structure": "a calculated one from the Alexandria database"}, "values": {"magnetic_order": "antiferromagnetic", "kind_of_order_is_decided_in_this_method": false, "net_moment_μB_per_formula_unit": 0.0, "site_moments_μB": {"Sc1": [0.11, -0.11], "Co": [1.05, -1.05]}, "with_spin_orbit": {"sizes_of_spin_moments_μB": {"Co": 1.05}}, "without_it_on_the_same_k_points": {"sizes_of_spin_moments_μB": {"Co": 1.05}}, "list_of_orders": [{"order": "the ground state's order (spins opposed in all of the Co–Co pairs at 2.72 Å, none at 6.81 Å and all at 6.85 Å)", "energy_meV_per_magnetic_atom": -3.2}, {"order": "spins opposed in none of the Co–Co pairs at 2.72 Å, all at 6.81 Å and none at 6.85 Å", "energy_meV_per_magnetic_atom": -0.3}, {"order": "parallel spins", "energy_meV_per_magnetic_atom": 0}, {"order": "spins opposed in none of the Co–Co pairs at 2.72 Å, none at 6.81 Å and all at 6.85 Å", "energy_meV_per_magnetic_atom": 1.4}]}, "ground_state": {"method": "r²SCAN", "program": "dft", "energy_above_hull_meV_per_atom": 68}, "notes_on_the_results": {"notes": ["By their coarse meshes of k-points, the list's energies can be several meV off.", "The magnetic order is undecided, since the lowest states are too close to rank with confidence. One of them has a net moment of 0.8 μB per formula unit, and the values are for another. Spins are opposed in all of the Co–Co pairs at 2.72 Å and in none at 3.32 Å. The spins form (001) layers 2.5 to 6.6 Å apart, two up and two down.", "This is the lowest state found from 18 collinear starts. The list's distances and energies, per Co, are from rougher runs with fewer k-points, on the structure relaxed from parallel spins. With the full k-points, and relaxed only where that promised a gain, this state lies 3.7 meV per Co below parallel spins. Relaxing this order promised next to no gain, so its structure is the one to which the parallel start relaxed. The list leaves out further states, from +2.7 up."]}}